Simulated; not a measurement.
{"step": "CH3CHC(C)O* + O* → CH2CHC(C)O* + OH*", "face": "Mo(321)", "about": "Part of a network of reactions for the thermal atomic layer deposition of Mo on itself. The slab was cut from the crystal at rev-vdW-DF2's lattice (a = 3.149 Å), and is 8.2 Å thick, with its lowest 45% of atoms held. It has narrow (110) terraces, between close-packed steps. In rev-vdW-DF2's tests of this slab with Cl, CO and an adatom, a finer k-mesh than the energies' moved an energy of adsorption by up to 0.02 eV (0.9%), a wider cell (where the site was the same) by 0.010 eV (0.5%), and more held layers by 0.007 eV (0.4%), where the percentages are of those energies' mean size.", "method": "Plane-wave PAW DFT in our DFT code. rev-vdW-DF2 made the structures and vibrations, from starts that learned potentials proposed, and r²SCAN+rVV10, optB88-vdW and RPBE are single points on those structures. optB88-vdW is close kin to rev-vdW-DF2, so their agreement shows little, and RPBE has no dispersion, so it binds large fragments too weakly. A star marks what is adsorbed. Each fragment is alone in its cell on a clean face, where a film that grows is crowded and rough. Energies are electronic, with no zero-point energy unless they say so. The slab is Mo66, with its lowest 30 atoms held, in a cell of 1.11 nm² by 25 Å, with a dipole correction. Its k-mesh is 2×2 shifted for structures and 3×3 for energies, which are extrapolated from a Gaussian smearing of 0.2 eV. Each energy had a search for lower electronic states. rev-vdW-DF2's also tested for a magnet, and the other methods have spin only where it found one. Wavenumbers are with the slab held still, so by the reduced mass the stretch of a bond to one of its atoms is too low, by up to about half where that atom is much the lighter. Reactants and products are each at their lowest found, and apart, from runs that aren't among those timed here. Atoms count as bonded within 1.22 times the sum of their covalent radii plus 0.1 Å, and hollows of different stacking aren't told apart.", "search": "The learned potential PET-MAD began 18 scans and 40 guesses with the bonds half made, and refined the lowest, which it also tried at 24 other places. Another learned potential climbed from 32 copies of the lowest tops. DFT tried 3 of the lowest paths, and a lower one may exist. Moves between sites and conformers are taken to be faster than the step. One calculator jumped between all these structures, which is the likely cause of any warning on its trajectory's energy.", "known_errors": ["Against 15 barriers of small molecules on Ru, Rh, Ir and NiAl, derived from measurements (three are those of functionals that match molecular beams, one of them RPBE), the mean absolute error was 0.41 eV (46% of the mean size) in rev-vdW-DF2, 0.50 (55%) in r²SCAN+rVV10, 0.35 (39%) in optB88-vdW and 0.16 (18%) in RPBE. On average rev-vdW-DF2 put the 7 from the gas 0.56 eV (77%) too low, the 5 splittings on the surface 0.29 eV (31%) too low and the 3 recombinations 0.28 eV (22%) too high. In rev-vdW-DF2, 29 differences between them of over 0.2 eV (0.87 on average) were 58% off, and 86% had the right sign. So rev-vdW-DF2 missed our pass mark (0.2 eV and 25%, with differences under 50% off and 85% right in sign). RPBE met it. Trends between faces are barely tested. No measured case had a halogen, a precursor or a large ligand, or was on Mo or a silicide.", "A random 162 steps were searched again on PET-MAD alone, about three times as hard and from another seed. In rev-vdW-DF2 its top was over 0.1 eV lower (about 14% of a typical barrier) in 24, and that much higher in 11. Only 10 of the lower ones were converged saddles that lead to the products, and those were at most 0.5 eV lower.", "As a test of the program alone, VASP made r²SCAN+rVV10 single points on the same structures for 1099 steps of smaller fragments without spin. Its barriers differed from our DFT code's by a mean 0.004 eV (0.6% of their mean size), and by at most 0.03."], "outcome": "The top is a saddle that was converged on DFT's forces, with a negative curvature along its mode. DFT relaxations from its two sides gave the structures before and after it. Those could stop at 0.05 eV/Å, so either may be a shelf and no true minimum.", "top_above_the_reactants_eV": {"rev-vdW-DF2": 1.41, "r²SCAN+rVV10": 1.51, "optB88-vdW": 1.39, "RPBE": 1.24, "range": "0.27 eV, 19% of their mean size (0.12 eV without RPBE)"}, "reaction_energy_eV": {"rev-vdW-DF2": 0.04, "r²SCAN+rVV10": -0.01, "optB88-vdW": 0.07, "RPBE": -0.1, "range": "0.17 eV, of values near zero (0.08 eV without RPBE)", "signs": "differ, but only by RPBE's"}, "rates": {"about": "By transition-state theory, at kT/h over the highest in free energy of the top and the two sides, with no tunnelling, diffusion or count of equivalent paths. Where two fragments meet, a constant is per site, and is to be multiplied by both coverages. The adsorbate's atoms vibrate harmonically on a rigid slab, with imaginary modes and those under 50 cm⁻¹ raised to that, which understates the entropy of what is loosely bound.", "°C": [200, 300, 400], "forward": {"rev-vdW-DF2_zero_point_change_to_the_top_eV": -0.1, "rev-vdW-DF2_prefactor_over_the_top_at_300_°C_per_s": "1.2e+13", "log10_rate_constant_per_s": {"rev-vdW-DF2": [-0.9, 1.6, 3.4], "r²SCAN+rVV10": [-2.0, 0.7, 2.6], "optB88-vdW": [-0.6, 1.8, 3.5], "RPBE": [0.9, 3.1, 4.6], "range": [2.9, 2.4, 2.0], "range_without_RPBE": [1.4, 1.1, 0.9]}}, "backward": {"rev-vdW-DF2_zero_point_change_to_the_top_eV": -0.09, "rev-vdW-DF2_prefactor_over_the_top_at_300_°C_per_s": "7.5e+12", "log10_rate_constant_per_s": {"rev-vdW-DF2": [-0.7, 1.7, 3.3], "r²SCAN+rVV10": [-2.4, 0.3, 2.2], "optB88-vdW": [-0.2, 2.1, 3.7], "RPBE": [-0.5, 1.9, 3.5], "range": [2.2, 1.8, 1.5], "range_without_RPBE": [2.2, 1.8, 1.5]}}}, "in_rev-vdW-DF2": {"apart": {"CH3CHC(C)O*": "C to 3 Mo; C to 2 Mo; O to 1 Mo; C to 1 Mo (×2); H to 1 Mo", "O*": "O to 3 Mo", "CH2CHC(C)O*": "C to 4 Mo; C to 1 Mo (×2); O to 1 Mo; C to 2 Mo", "OH*": "O to 2 Mo"}, "along_the_path": {"before": {"eV_against_the_top_on_the_structures_mesh": -0.87, "parting_C6–H8_Å": 1.1, "forming_H8–O10_Å": 3.43, "bonded": "C to 3 Mo; O to 2 Mo (×2)"}, "top": {"eV_against_the_top_on_the_structures_mesh": 0.0, "parting_C6–H8_Å": 1.38, "forming_H8–O10_Å": 1.25, "bonded": "C to 4 Mo; C to 1 Mo; O to 2 Mo (×2)"}, "after": {"eV_against_the_top_on_the_structures_mesh": -0.42, "parting_C6–H8_Å": 2.33, "forming_H8–O10_Å": 0.98, "bonded": "C to 4 Mo; C to 1 Mo; O to 2 Mo (×2)"}}, "at_the_top": {"bonds_to_the_slab_Å": {"C1–Mo(s)": [2.09, 2.1, 2.56, 2.66], "C2–Mo(s)": [2.38], "O3–Mo(s)": [2.06, 2.23], "O10–Mo(s)": [1.97, 2.08]}, "own_bonds_Å": {"C1–C2": 1.44, "C2–O3": 1.4, "C2–C4": 1.41, "C4–C6": 1.4, "C6–H8": 1.38, "H8–O10": 1.25}, "bader_charge_e": -2.26, "bader_charges_e": {"C1": -0.84, "C2": 0.35, "O3": -1.08, "C4": 0.01, "C6": -0.14, "O10": -1.07}, "work_function_eV": {"clean": 4.45, "with_it": 4.38}, "d_band_centre_of_the_bonded_atoms_when_clean_eV": -0.19, "largest_move_of_a_slab_atom_Å": 0.19, "wavenumbers_cm-1": "1386i 97 122 197 238 260 289 306 353 386 411 510 584 631 658 693 839 859 961 975 1162 1183 1235 1243 1320 1416 1519 3019 3050 3110", "structure_Å": "C1 0.00 0.00 0.20; C2 -0.42 -0.62 1.43; O3 -1.79 -0.91 1.57; C4 0.45 -1.02 2.46; H5 1.50 -0.75 2.28; C6 0.14 -1.95 3.47; H7 -0.90 -2.02 3.80; H8 0.09 -3.00 2.58; H9 0.90 -2.15 4.23; O10 -0.24 -3.69 1.59; Mo(s) -1.22 0.09 -1.51; Mo(s) 0.82 -1.80 -1.42; Mo(s) -0.22 2.49 -0.69; Mo(s) 1.78 0.62 -0.71; Mo(s) -1.13 -2.49 0.14; Mo(s) -3.22 -0.68 0.11; Mo(s) 0.77 -4.50 0.11"}}, "run_times": ["a search for a fragment's poses with the learned potential PET-MAD (75 atoms): 526 s on 16 vCPUs (AMD EPYC).", "a search for a step's saddles with the learned potential PET-MAD (76 atoms): 359 s on 16 vCPUs (Intel Xeon).", "rev-vdW-DF2 search for a saddle and its ends in our DFT code, with the learned potential PET-MAD choosing the steps (76 atoms): 1,775 s on 16 vCPUs (Intel Xeon).", "rev-vdW-DF2 relaxation of a slab in our DFT code (66 atoms): 29 s on 16 vCPUs (AMD EPYC).", "rev-vdW-DF2 single point on a slab in our DFT code, with a search for lower electronic states, 3 runs (66 to 76 atoms): 16 to 1,077 s each on 16 vCPUs (AMD EPYC, Intel Xeon).", "r²SCAN+rVV10 single point on a slab in our DFT code, with a search for lower electronic states, 2 runs (66 to 76 atoms): 117 to 256 s each on 16 vCPUs (AMD EPYC, Intel Xeon).", "optB88-vdW single point on a slab in our DFT code, with a search for lower electronic states, 2 runs (66 to 76 atoms): 36 to 188 s each on 16 vCPUs (AMD EPYC, Intel Xeon).", "RPBE single point on a slab in our DFT code, with a search for lower electronic states, 2 runs (66 to 76 atoms): 34 to 95 s each on 16 vCPUs (AMD EPYC, Intel Xeon).", "searches for saddles and their ends with a learned potential, and not DFT (76 atoms): 28 s on one shared H100.", "rev-vdW-DF2 force constants of an adsorbate by finite differences in our DFT code, 2 runs (76 atoms): 671 to 1,128 s each on 16 vCPUs (Intel Xeon)."]}